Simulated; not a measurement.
{"formula": "Ba3InBi3", "space_group": "P6_3/m", "property": "electric field gradients and quadrupole couplings", "method": {"name": "r²SCAN+rVV10", "program": "dft", "known_error": "In our tests on 74 crystals, 83 quadrupole couplings of various elements lay typically 10% from the measured ones, and within 25% four times in five, though small ones can be far off."}, "notes": ["The gradients are for atoms at rest. Vzz is the tensor's principal value of largest size. A coupling is the size of eQVzz/h, for the isotope's tabulated quadrupole moment Q (Stone, IAEA, INDC(NDS)-0833, 2021, and for Bi arXiv:2503.19488). The gradients are calculated with harder PAW data than usual, which can change the gradients at elements other than Bi by about a tenth.", "Spin–orbit coupling is left out, which can move the gradients at and beside In and Bi. In our tests it moved some heavy elements' by next to nothing, and Bi's in Bi₂Se₃ by over half.", "The remaining notes are on the crystal's structure and ground state.", "Without spin–orbit coupling, the gap in r²SCAN+rVV10 of a compound of Pb, Bi or Po can be far wider than the real one, as it is in PbTe and Bi₂Te₃.", "With spin–orbit coupling a gap in r²SCAN+rVV10 is usually too narrow, so it needn't be nearer the real one than the gap without."], "caution": "Some of these results are doubtful; see the notes after them.", "values": {"sites": {"Ba": {"Vzz_1e21_V_per_m2": 6.39, "asymmetry": 0.84, "isotope": "137Ba", "quadrupole_coupling_size_MHz": 36.5, "highest_NQR_line_MHz": 20.3}, "In": {"Vzz_1e21_V_per_m2": 25.3, "asymmetry": 0.0, "isotope": "115In", "quadrupole_coupling_size_MHz": 471, "highest_NQR_line_MHz": 78.6}, "Bi": {"Vzz_1e21_V_per_m2": 63.3, "asymmetry": 0.37, "Vzz_axis": "at right angles to c (towards a neighbouring In)", "isotope": "209Bi", "quadrupole_coupling_size_MHz": 645, "highest_NQR_line_MHz": 106}}}, "structure": {"cell": {"a": 10.226, "c": 7.217}, "sites": [["Ba", "6h", 0.3636, 0.062, 0.25], ["In", "2c", "1/3", "2/3", 0.25], ["Bi", "6h", 0.0674, 0.6931, 0.25]], "relaxed_in": "r²SCAN+rVV10", "starting_structure": "a calculated one from the Alexandria database"}, "ground_state": {"method": "r²SCAN+rVV10", "program": "dft", "energy_above_hull_meV_per_atom": 99, "magnetic_order": "none"}, "notes_on_the_results": {"notes": ["By Löwdin's projections, Bi's p orbital along the axis of Vzz holds 1.07 electrons, and the two across it 1.38 each on average. These counts move charge from anions to cations, so they compare only between sites with like neighbours, and to about 0.03 electron. In our tests such counts followed large changes of a gradient, but not always those of about 10%.", "Where the asymmetry is near 1, Vzz's sign and axis say little.", "The remaining notes are on the crystal's structure and ground state.", "The crystal lies 99 meV per atom above another structure of this formula, one built by analogy with a form of Ba₃InAs₃, in space group Pnma."]}, "run_times": {"this_property": ["r²SCAN+rVV10 single point with electric field gradients (14 atoms, 80 k-points, 800 eV cutoff): 3.8 min on 4 vCPUs (AMD EPYC).", "r²SCAN+rVV10 single point (14 atoms, 80 k-points): 46 s on 4 vCPUs (AMD EPYC).", "Together these used 18 vCPU-minutes."]}}